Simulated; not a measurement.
{"formula": "CoSi3P3", "space_group": "P2_1", "property": "spontaneous polarisation and its reversal", "method": {"name": "r²SCAN, with a search for a non-polar structure from which the Berry phase could be followed, at 0 K", "program": "The DFT code, with our own scripts for that search"}, "notes": ["The reference was relaxed with its symmetry held, and is given with its own axes, origin and order of sites.", "The remaining notes are on the crystal's structure and ground state.", "The gap in r²SCAN is typically 20 to 30% too narrow, by our tests."], "caution": "Some of these results are doubtful; see the notes after them.", "values": {"spontaneous_polarisation_μC_per_cm2": null, "switching_barrier_upper_bound_meV_per_atom": null, "polar_well_depth_upper_bound_meV_per_atom": null, "ideal_switching_field_upper_bound_MV_per_cm": null, "reference_energy_above_the_crystal_meV_per_atom": 412, "reference_structure": {"space_group": "P2_1/m", "cell": {"a": 6.26, "b": 5, "c": 13.571, "beta": 90.95}, "sites": [["Co", "2e", 0.0201, 0.25, 0.1284], ["Co", "2e", 0.4553, 0.25, 0.6271], ["Si", "2a", 0, 0, 0], ["Si", "2e", 0.3412, 0.25, 0.7859], ["Si", "2e", 0.3767, 0.25, 0.0734], ["Si", "2e", 0.4899, 0.25, 0.3201], ["Si", "2e", 0.8008, 0.25, 0.6893], ["Si", "2e", 0.9418, 0.25, 0.4328], ["P", "2e", 0.0975, 0.25, 0.5858], ["P", "2e", 0.1417, 0.25, 0.2838], ["P", "2e", 0.5538, 0.25, 0.9256], ["P", "2e", 0.5834, 0.25, 0.4751], ["P", "2e", 0.674, 0.25, 0.18], ["P", "2e", 0.9916, 0.25, 0.8417]]}}, "structure": {"cell": {"a": 5.903, "b": 5.712, "c": 12.747, "beta": 90.09}, "sites": [["Co", "2a", 0.0077, 0, 0.3784], ["Co", "2a", 0.4811, 0.0687, 0.8852], ["Si", "2a", 0.0633, 0.5362, 0.9276], ["Si", "2a", 0.0792, 0.3691, 0.4542], ["Si", "2a", 0.1734, 0.505, 0.1805], ["Si", "2a", 0.3613, 0.9502, 0.4272], ["Si", "2a", 0.3723, 0.9707, 0.7227], ["Si", "2a", 0.473, 0.9374, 0.1717], ["P", "2a", 0.0253, 0.1264, 0.6738], ["P", "2a", 0.124, 0.1422, 0.9264], ["P", "2a", 0.1315, 0.1106, 0.2196], ["P", "2a", 0.3463, 0.5777, 0.6797], ["P", "2a", 0.4134, 0.6971, 0.9507], ["P", "2a", 0.4391, 0.5527, 0.4277]], "relaxed_in": "r²SCAN", "starting_structure": "a calculated one from the Materials Project"}, "ground_state": {"method": "r²SCAN", "program": "dft", "energy_above_hull_meV_per_atom": 0, "magnetic_order": "none"}, "notes_on_the_results": {"notes": ["No polarisation or barrier is given. The reference is a non-polar structure halfway to the reversed crystal, but it has no gap, or one under 0.15 eV, in r²SCAN (whose gaps are usually too narrow). Routes that move the atoms far, as a large turn of a group does, or that shear the cell much, as sliding layers do, aren't tried.", "Another reference, in space group P2_1/m, lies 422 meV per atom above the crystal. It gives no polarisation, since it has no gap, or one under 0.15 eV, in r²SCAN (whose gaps are usually too narrow).", "The reference lies so high that it says little of how firmly the crystal is polar, and no depth is given for the polar well."], "on_the_method": {"known_error": "In our tests on eight crystals a second program repeated the reference's energy within about 4 meV per atom, but those references all had sound paths to their crystals, and lay less than 200 meV per atom above them."}}, "run_times": {"this_property": ["The learned potential PET-OMat, screening of polarisation-switching paths (28 atoms, 2 paths): 12 s on 4 vCPUs (Intel Xeon).", "r²SCAN relaxation, 4 runs (28 atoms): from 1.7 min (100 k-points, 6 steps) to 2.7 min (24 k-points, 15 steps) on 16 vCPUs, summing to 8.3 min.", "r²SCAN single point, 2 runs (28 atoms): 26 s (200 k-points) and 38 s (210 k-points) on 16 vCPUs (Intel Xeon).", "Together these used 2.5 vCPU-hours."]}}